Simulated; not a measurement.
{"material": "amorphous Ti₅₃Ta₃₀Nb₁₁Si₆ oxide", "nominal_atomic_percent": {"Nb": 3.43, "O": 68.8, "Si": 1.87, "Ta": 9.36, "Ti": 16.54}, "how_its_cells_were_made": "The learned potential PET-MAD-S 1.6 cooled 6 melts of about 98 atoms (starting temperature 3600 to 4300 K) at 79 to 95 K/ps, with its pressure corrected to DFT's, to 45% of their starting temperature, and then to 300 K in a few ps. VASP, in r²SCAN+rVV10 without spin, then relaxed each glass's atoms and volume at 0 K. Springs kept the hot anions from pairing. So fast a quench leaves more disorder than a real glass has, and the composition may really crystallise or unmix.", "cell": "Number 2 of 6. One cell's values scatter about the glass's.", "atoms_in_the_cell": {"Nb": 3, "O": 66, "Si": 2, "Ta": 9, "Ti": 16}, "structure": {"method": "A learned potential's quench, last relaxed in r²SCAN+rVV10 by our DFT code.", "cubic_cell_side_angstrom": 10.476, "positions_angstrom": {"Nb": [[1.11, 7.92, 5.48], [3.98, 6.87, 7.42], [0.99, 5.46, 3.75]], "O": [[3.14, 0.18, 9.48], [2.49, 1.65, 0.77], [10.47, 9.34, 4.73], [3.55, 2.69, 2.72], [1.18, 7.33, 0.38], [8.56, 2.52, 5.58], [2.98, 9.25, 1.45], [2.83, 4.79, 10.37], [9.33, 3.49, 1.81], [0.98, 1.36, 8.43], [1.09, 5.86, 8.94], [9.44, 5.13, 0.02], [7.84, 10.38, 10.36], [7.17, 9.77, 2.61], [3.44, 2.72, 8.61], [7.09, 4.46, 4.72], [0.45, 1.19, 5.93], [2.14, 7.32, 7.11], [6.59, 1.91, 4.09], [9.46, 4.43, 4.03], [7.15, 4.34, 2.27], [3.01, 0.74, 6.69], [7.85, 7.38, 5.8], [7.83, 10.06, 5.17], [1.21, 0.01, 2.45], [1.49, 3.69, 4.23], [10.29, 7.48, 7.01], [5.46, 0.56, 6.24], [0.74, 3.73, 7.23], [2.17, 6.23, 4.93], [2.17, 5.19, 2.12], [1.3, 7.7, 3.2], [7.54, 6.88, 0.8], [5.39, 1.12, 8.85], [0.85, 9.54, 10.01], [2.2, 1.21, 4.11], [8.79, 5.21, 6.84], [10.21, 6.59, 4.77], [2.69, 8.99, 5.05], [2.97, 7.98, 9.21], [5.8, 3.13, 6.7], [4.83, 0.62, 1.11], [7.95, 6.82, 3.36], [3.78, 3.0, 5.4], [1.11, 9.47, 7.32], [8.8, 3.06, 8.75], [5.6, 8.51, 4.51], [5.0, 6.1, 1.02], [7.42, 1.76, 1.8], [7.39, 8.74, 7.92], [4.6, 4.82, 3.5], [0.8, 3.48, 10.14], [5.6, 8.77, 9.92], [10.35, 5.94, 2.11], [9.65, 9.16, 1.81], [5.15, 6.04, 6.05], [9.55, 7.75, 9.25], [4.82, 6.26, 8.91], [9.97, 1.28, 0.46], [4.9, 3.29, 0.54], [9.36, 1.28, 3.3], [4.48, 0.19, 3.6], [4.6, 8.58, 6.93], [7.28, 6.2, 8.84], [7.78, 0.88, 7.63], [3.15, 4.99, 7.3]], "Si": [[1.43, 0.56, 7.08], [2.78, 2.73, 4.15]], "Ta": [[6.85, 10.28, 8.86], [8.15, 2.97, 3.38], [9.41, 3.45, 7.07], [8.46, 7.19, 7.8], [5.27, 4.42, 5.22], [4.05, 4.61, 1.57], [8.45, 5.59, 1.74], [0.98, 5.44, 0.44], [0.96, 7.93, 8.72]], "Ti": [[4.31, 9.64, 5.4], [4.14, 1.82, 10.19], [6.04, 0.73, 2.57], [8.45, 5.86, 4.91], [3.76, 9.2, 10.26], [2.15, 4.24, 8.46], [4.46, 1.96, 7.16], [8.75, 0.19, 1.55], [0.34, 0.52, 4.19], [3.04, 0.6, 2.37], [9.57, 3.12, 0.0], [7.23, 1.09, 5.86], [6.08, 6.91, 10.13], [7.3, 8.53, 4.25], [1.19, 0.8, 10.12], [1.02, 8.67, 1.78]]}}, "density": {"method": "The volume that VASP's r²SCAN+rVV10 gave after the learned potential's quench.", "known_error": "It was 4% from the measured density (root mean square) in 45 oxide glasses and dense films.", "g_per_cm3": 5.47}, "thermal_conductivity": {"method": "Calculated by the harmonic theory of Allen and Feldman, in r²SCAN+rVV10 without spin, by our plane-wave PAW DFT code. That relaxed the cell's atoms again at its volume, to 0.003 eV/Å, and found its force constants by perturbation theory, at 500 eV and Γ. They were interpolated to 4×4×4 wavevectors, with the long-ranged forces of the Born charges. A mode's diffusivity sums its couplings to the others by the heat flux, and we gave that sum's delta function a Gaussian's standard deviation of 1.3 meV, which is four spacings of the lower half of the modes. The modes have Bose–Einstein statistics, and the structure is frozen at every temperature. Anharmonicity, the long free paths of sound waves, any electrons' heat and a film's interfaces are left out.", "known_error": "It usually reads low, and it failed its check on films. For about 55 bulk oxide glasses at room temperature, it gave a median 0.8 of the measured value, and 0.65 to 1.1 for eight in ten. About a quarter of those were measured as diffusivities, which we multiplied by our own heat capacities. For 19 oxide and nitride films the median was 0.8 too, but that range was 0.5 to 1.6, and it predicted the changes between one laboratory's films no better than assuming none. In–Zn and In–Ga–Zn oxides read 0.45 to 0.75, and no oxide of Hf or Zr could be checked. Other temperatures are nearly unchecked, and the cold values can be much lower still, as Si₃N₄'s was at 100 K.", "cautions": ["Some of these results are doubtful; see the notes after them."], "at_300_k_w_per_m_k": 0.875, "along_x_y_and_z_at_300_k_w_per_m_k": [0.822, 0.854, 0.947], "by_temperature_w_per_m_k": {"100 K": 0.389, "150 K": 0.57, "200 K": 0.705, "250 K": 0.803, "300 K": 0.875, "400 K": 0.967, "500 K": 1.02, "600 K": 1.05}, "notes_on_the_results": {"cautions": ["In this cell, some interpolated modes away from Γ are imaginary, and are left out."]}}, "dielectric_response": {"method": "Perturbation theory in r²SCAN+rVV10 by our DFT code, on a shifted 2×2×2 mesh, with the ions' part from the harmonic modes at Γ. One soft mode can dominate that part in a cell.", "known_error": "These weren't themselves checked against measurements. In 356 oxide cells both constants were a median 2% above those of a method in VASP, whose static constant erred by about 25% against measured oxides. That one was 1.6 to 1.8 times too high for five of nine films with much La or Zr, and only 0.4 to 0.6 of the four highest measured constants, those of Nb₂O₅, SrTa₂O₆, LaLuO₃ and a bismuth borate.", "electronic_dielectric_constant": 5.02, "static_dielectric_constant": 22.3, "mean_born_charges_e": {"Nb": 6.66, "O": -2.53, "Si": 3.86, "Ta": 6.24, "Ti": 5.18}}, "run_times": ["r²SCAN+rVV10 relaxation, perturbation theory with a field and Allen–Feldman sums in our DFT code (96 atoms): 494 s on 16 vCPUs (AMD EPYC)."]}